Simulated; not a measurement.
{"formula": "HgSiAsH", "space_group": "P3m1", "property": "relaxed structure and formation energy", "method": {"name": "r²SCAN+rVV10", "program": "our DFT code", "known_error": "On layered crystals in our tests, it missed measured formation enthalpies by 0.08 eV per atom and volumes by 1.9% on average. Its competing phases and elements may have used any of our builds. Put on one zero, their energies agreed within 0.13 meV per atom in nine of ten, but about one magnetic run in fifty ended in another state."}, "notes": ["A learned potential took the relaxation's first steps, and DFT finished it. No distortion of lower symmetry was looked for, except any that an order of spins or orbitals brings, so the crystal may be unstable against one.", "The values with spin–orbit coupling rest on a further run, with no atom moved. All the others leave it out. In our tests on six compounds, our DFT code and VASP differed by 0.01 eV per atom on average in the coupling's effect on the formation energy.", "The hull is built from a list of measured and predicted phases of these elements, in the same method. Most of those were relaxed by a learned potential and then loosely by DFT, which in a few left the potential's cell as it was.", "The formation energy leaves out zero-point energy, which matters with so much hydrogen.", "Our list of phases has no other structure of this formula, so none was compared.", "The gap in r²SCAN+rVV10 is typically 20 to 30% too narrow, by our tests."], "caution": "Some of these results are doubtful; see the notes after them.", "structure": {"cell": {"a": 3.631, "c": 7.855}, "sites": [["Hg", "1a", 0, 0, 0], ["Si", "1b", "1/3", "2/3", 0.4721], ["As", "1c", "2/3", "1/3", 0.6078], ["H", "1b", "1/3", "2/3", 0.2822]], "relaxed_in": "r²SCAN+rVV10", "before_relaxation": {"source": "a calculated one from the Alexandria database", "space_group": "Cm", "cell": {"a": 6.359, "b": 3.672, "c": 8.96, "beta": 103.06}, "sites": [["Hg", "2a", 0, 0, 0], ["Si", "2a", 0.1738, 0, 0.4974], ["As", "2a", 0.5467, 0, 0.6217], ["H", "2a", 0.1185, 0, 0.3248]]}}, "values": {"formation_energy_eV_per_atom": 0.025, "energy_above_hull_meV_per_atom": 83, "cohesive_energy_eV_per_atom": 2.71, "band_gap_eV": 1.72, "gap_is_direct": false, "least_direct_gap_eV": 2.16, "density_g_per_cm3": 5.64, "volume_Å3_per_atom": 22.42, "magnetic_order": "none", "formation_energy_with_spin_orbit_eV_per_atom": 0.045, "band_gap_with_spin_orbit_eV": 1.65, "least_direct_gap_with_spin_orbit_eV": 2.1, "dimensions_of_bonding": 2, "is_polar": true, "nearest_neighbours_Å": {"Si–H": 1.49, "Si–As": 2.35, "Hg–H": 3.05}, "neighbours": {"Hg": "3 H at 3.05 Å [HgH₃, with angles of 73°]", "Si": "1 H at 1.49 Å and 3 As at 2.35 Å [SiHAs₃ tetrahedron, angles 101 to 117°]", "As": "3 Si at 2.35 Å", "H": "1 Si at 1.49 Å and 3 Hg at 3.05 Å"}, "shortest_distances_of_other_pairs_Å": {"Hg–Hg": 3.63, "Si–Si": 3.63}, "lowest_mixture_of_other_formulas": [{"formula": "SiAs", "space_group": "Cmc2_1", "share_of_atoms": 0.5, "formation_energy_eV_per_atom": -0.113, "structure_is_by_analogy": true}, {"formula": "H2", "space_group": "I4/mmm", "share_of_atoms": 0.25, "formation_energy_eV_per_atom": -0.004, "structure_is_from": "the Materials Project"}, {"formula": "Hg", "share_of_atoms": 0.25}], "energy_above_that_mixture_meV_per_atom": 83}, "notes_on_the_results": {"notes": ["The crystal's relaxation moved far from the starting structure.", "The crystal's relaxation began in space group Cm with 4 atoms in the primitive cell, and ended within 0.03 Å of the higher symmetry of space group P3m1.", "Through its 3 H, Hg shares corners with 6 Hg (Hg–H–Hg 73°) and 3 Si. Through its 3 As and 1 H, Si shares corners with 3 Hg and 6 Si (Si–As–Si 101°).", "The strongest bonds, judged by their lengths, form layers and single Hg atoms, and the shortest contact between those is Hg–H at 3.05 Å. Between atoms other than H it is Hg–Hg at 3.63 Å.", "The formation energy is relative to solid Hg, diamond Si, grey As and H₂ molecules.", "No moments survive from a start with parallel spins.", "The band gap is indirect, from K to M. The least direct gap lies at L."]}, "run_times": {"relaxation_and_ground_state": ["The learned potential PET-MAD, first guess at the structure, which DFT may not use (4 atoms): 11 s on 4 vCPUs (AMD EPYC).", "Our DFT code, r²SCAN+rVV10 single point, 2 runs (4 atoms): 6 s (72 k-points) and 11 s (98 k-points, spin-polarised) on 4 vCPUs (Intel Xeon).", "Our DFT code, r²SCAN+rVV10 relaxation, 2 runs (4 atoms): 17 s (120 k-points, 7 steps) and 23 s (98 k-points, 11 steps) on 4 vCPUs (Intel Xeon).", "Our DFT code, r²SCAN+rVV10 relaxation (4 atoms, 400 k-points, 6 steps): 7 s on 16 vCPUs (AMD EPYC).", "Our DFT code, r²SCAN+rVV10 single point with band energies, 2 runs (4 atoms, 144 k-points): 10 s (bands at 56 k-points) and 16 s (bands at 164 k-points) on 4 vCPUs (Intel Xeon).", "Our DFT code, r²SCAN+rVV10+SOC single point with band energies (4 atoms, 72 k-points, bands at 10 k-points): 14 s on 4 vCPUs (Intel Xeon).", "Together these used 9.1 vCPU-minutes."]}}